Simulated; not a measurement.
{"formula": "K3TmSi2O7", "space_group": "P6_3/mcm", "property": "refractive index and optical absorption", "method": {"name": "r²SCAN by independent particles, moved to HSE06's gap, without excitons, local fields, phonons or spin–orbit coupling", "program": "our DFT code", "known_error": "We have no test with 4f electrons held in the core, and in our tests on 54 other crystals with direct gaps over 1.2 eV, it missed the refractive index measured below the gap by 3% on average."}, "notes": ["The 4f electrons of Tm are held in the core, so every transition from or to them is missing, and the real crystal can absorb light below these onsets.", "The remaining notes are on the crystal's structure and ground state.", "Tm is calculated as trivalent, with its 4f electrons held in the core, so their moment and levels are left out. Its PAW file is pslibrary's, regenerated with an added f projector that was set by agreement with VASP.", "Tm's empty 4f level may really lie below the conduction band, and narrow the gap.", "The gap in r²SCAN is usually too narrow, unless a real 4f level lies inside it."], "values": {"refractive_index_at_long_wavelengths": 1.61, "electronic_permittivity": 2.59, "refractive_index_at_589_nm": 1.62, "birefringence_at_long_wavelengths": 0.0, "birefringence_at_589_nm": 0.0, "abbe_number": 64, "onset_of_direct_absorption_at_1_per_μm_eV": 6.43, "onset_above_band_gap_eV": 1.03, "onset_of_direct_absorption_at_10_per_μm_eV": 7.31, "direct_absorption_at_589_nm_per_μm": 0, "efficiency_of_an_ideal_solar_cell_0.5_μm_thick_by_direct_absorption_percent": 0.0}, "structure": {"cell": {"a": 9.772, "c": 14.247}, "sites": [["K", "2b", 0, 0, 0], ["K", "4c", "1/3", "2/3", 0.25], ["K", "12k", 0.3321, 0, 0.0912], ["Tm", "2a", 0, 0, 0.25], ["Tm", "4d", "1/3", "2/3", 0], ["Si", "12k", 0.3423, 0, 0.6425], ["O", "6g", 0.5896, 0, 0.25], ["O", "12k", 0.1766, 0, 0.6488], ["O", "24l", 0.1565, 0.4786, 0.5907]], "relaxed_in": "r²SCAN", "starting_structure": "a measured one from the Crystallography Open Database"}, "ground_state": {"method": "r²SCAN", "program": "our DFT code", "energy_above_hull_meV_per_atom": 0, "magnetic_order_without_4f_moments": "none"}, "notes_on_the_results": {"notes": ["Every transition is moved up by 1.05 eV, which makes the least direct gap 5.40 eV, as in HSE06. That is also its band gap.", "The transition across r²SCAN's least direct gap, at Γ, is forbidden or nearly so: its Kane energy 2|p|²/m is under 0.01 eV. The first transition at that point whose mean Kane energy is 1 eV or more lies 1.23 eV higher.", "Direct absorption that is under 1 per μm, but can still matter in a thick piece, begins at the least direct gap of 5.40 eV.", "Some polarisation reaches 1 per μm at 6.17 eV, and at 6.66 eV all of them do, a spread of 0.50 eV. By axis, it is first reached at 6.66 eV across c and 6.17 eV along c.", "Up to 12 eV, the mean ε₂, smoothed by 0.1 eV, has peaks of 2.5 at 9.6 eV and 3.3 at 10.8 eV.", "The onsets share the error of HSE06's gap. In our tests on crystals other than halides to which it gave 4 to 6 eV, HSE06 missed 14 measured band gaps by 0.4 eV on average, nearly always too narrow, and 28 edges of absorption by as much, either way."]}, "run_times": {"this_property": ["Our DFT code, HSE06 single point with band energies (78 atoms, 2×2×2 k-mesh, bands at 3 k-points): 12 min on 32 vCPUs (Intel Xeon).", "Our DFT code, r²SCAN single point with independent-particle optics (78 atoms, 18 k-points, 538 bands, k·p interpolation between the k-points): 88 s on 16 vCPUs (AMD EPYC).", "Our DFT code, r²SCAN single point with independent-particle optics (78 atoms, 18 k-points, 1 k-point for the optics, 167 empty bands): 44 s on 16 vCPUs (AMD EPYC).", "Together these used 7.2 vCPU-hours."]}}